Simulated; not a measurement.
{"formula": "KSb", "space_group": "P2_12_12_1", "property": "electric field gradients and quadrupole couplings", "method": {"name": "r²SCAN+rVV10", "program": "dft", "known_error": "In our tests on 74 crystals, 83 quadrupole couplings of various elements lay typically 10% from the measured ones, and within 25% four times in five, though small ones can be far off."}, "notes": ["The gradients are for atoms at rest. Vzz is the tensor's principal value of largest size. A coupling is the size of eQVzz/h, for the isotope's tabulated quadrupole moment Q (Stone, IAEA, INDC(NDS)-0833, 2021). A site's number counts its element's sites in the structure's order.", "Spin–orbit coupling is left out, which can move the gradients at and beside Sb. In our tests it moved some heavy elements' by next to nothing, and Bi's in Bi₂Se₃ by over half.", "The remaining notes are on the crystal's structure and ground state.", "Without spin–orbit coupling, a narrow gap in r²SCAN+rVV10 of a compound of Sb, Te, Hg or Tl can be too wide as well as too narrow."], "caution": "Some of these results are doubtful; see the notes after them.", "values": {"sites": {"K1": {"Vzz_1e21_V_per_m2": -0.83, "asymmetry": 0.95, "isotope": "39K", "quadrupole_coupling_size_MHz": 1.22, "highest_NQR_line_MHz": 0.693}, "K2": {"Vzz_1e21_V_per_m2": 1.3, "asymmetry": 0.86, "isotope": "39K", "quadrupole_coupling_size_MHz": 1.89, "highest_NQR_line_MHz": 1.05}, "Sb1": {"Vzz_1e21_V_per_m2": -42.2, "asymmetry": 0.55, "Vzz_axis": "at 87° to its shortest bond (to Sb)", "isotope": "121Sb", "quadrupole_coupling_size_MHz": 554, "highest_NQR_line_MHz": 158}, "Sb2": {"Vzz_1e21_V_per_m2": -41.2, "asymmetry": 0.47, "Vzz_axis": "at 86° to its shortest bond (to Sb)", "isotope": "121Sb", "quadrupole_coupling_size_MHz": 541, "highest_NQR_line_MHz": 156}}}, "structure": {"cell": {"a": 6.988, "b": 7.051, "c": 12.355}, "sites": [["K", "4a", 0.0942, 0.0955, 0.0796], ["K", "4a", 0.1714, 0.3435, 0.7107], ["Sb", "4a", 0.093, 0.5439, 0.9639], ["Sb", "4a", 0.1727, 0.1657, 0.3731]], "relaxed_in": "r²SCAN+rVV10", "starting_structure": "a calculated one from the Alexandria database"}, "ground_state": {"method": "r²SCAN+rVV10", "program": "dft", "energy_above_hull_meV_per_atom": 0, "magnetic_order": "none"}, "notes_on_the_results": {"notes": ["By Löwdin's projections, Sb1's p orbital along the axis of Vzz holds 1.70 electrons, and the two across it 1.10 each on average; Sb2's p orbital along the axis of Vzz holds 1.68 electrons, and the two across it 1.08 each on average. These counts move charge from anions to cations, so they compare only between sites with like neighbours, and to about 0.03 electron. In our tests such counts followed large changes of a gradient, but not always those of about 10%.", "Where the asymmetry is near 1, Vzz's sign and axis say little."]}, "run_times": {"this_property": ["r²SCAN+rVV10 single point with electric field gradients (16 atoms, 64 k-points): 23 s on 16 vCPUs (Intel Xeon).", "r²SCAN+rVV10 single point (16 atoms, 64 k-points): 12 s on 16 vCPUs (AMD EPYC).", "Together these used 9.3 vCPU-minutes."]}}